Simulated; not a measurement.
{"formula": "CuMg2GaSe4", "space_group": "I-42m", "property": "point defect", "of": {"defect": "interstitial H"}, "method": {"name": "r²SCAN supercell at one k-point, searched from several starting structures in PBEsol, corrected for its size, and set against HSE06's band edges", "program": "VASP 6.6.1, with our DFT code for the band edges and the permittivity, and pydefect 0.10.1 for the correction", "known_error": "Hydrogen's levels were 0.07 eV from measured ones on average in eight semiconductors; formation energies were 0.5 eV off for Schottky and Frenkel pairs, nearly all in halides, and a like calculation of neutral oxygen vacancies was 0.8 eV off."}, "notes": ["Charges from +1 to −1 were calculated, in a supercell of 48 atoms whose images lie 10.8 Å apart. There, at one mean-value k-point, away from Γ, VASP relaxed eleven defect structures with PBEsol, and then, with r²SCAN, the best at each charge that the defect held. A relaxation stops, often at its first step in the second functional, once it is predicted to gain under 4 meV more in the first or 8 meV in the second, and that gain is counted. One that runs out of steps may have up to 50 meV left. The size correction (after Kumagai and Oba) uses a static permittivity of 8.4 to 8.6 by axis.", "H₂ is taken as no richer than at 1000 K and 1 bar, and all else is at 0 K.", "Only its likeliest places were calculated, so a lower one may have been missed. Only the nearest neighbours are listed, so longer bonds may be left out.", "The remaining notes are on the crystal's structure and ground state.", "r²SCAN puts Cu's and Ag's filled d levels too high, so such a compound's gap is typically 0.6 to 1.1 eV too narrow, and can close."], "caution": "Some of these results are doubtful; see the notes after them.", "values": {"host_band_gap_eV": 2.21, "stable_charges": [1, -1], "further_charges_may_be_stable": true, "transition_levels": [{"charges": "+1/-1", "above_valence_band_eV": 1.34, "below_conduction_band_eV": 0.87}], "formation_energy_with_fermi_level_at_valence_band_top_eV": {"+1": 0.61, "0": 2.04, "-1": 3.29}, "formation_energy_with_fermi_level_in_mid_gap_eV": 1.71, "growth_for_these_energies": {"favours_the_defect": "most", "chemical_potentials_from_elements_at_0_K_eV": {"H": -0.71}, "in_equilibrium_with": ["H₂ gas at 1000 K and 1 bar"]}, "capture_of_a_carrier": {"charge_before": -1, "captures": "hole", "zero_phonon_line_eV": 1.25, "relaxation_energy_eV": 0.37, "mean_phonon_energy_meV": 33, "huang_rhys_factor": null, "classical_barrier_to_nonradiative_capture_eV": 0.52, "emission_peak_if_radiative_eV": 0.88, "emission_width_at_300_K_eV": 0.35}}, "structure": {"cell": {"a": 5.779, "c": 11.509}, "sites": [["Cu", "2a", 0, 0, 0], ["Mg", "4d", 0, 0.5, 0.25], ["Ga", "2b", 0, 0, 0.5], ["Se", "8i", 0.2481, 0.2481, 0.3837]], "relaxed_in": "r²SCAN", "starting_structure": "a calculated one, made by putting other elements into a structure from the Materials Project or the Crystallography Open Database and relaxing it with the learned potential PET-OMat"}, "ground_state": {"method": "r²SCAN", "program": "our DFT code", "energy_above_hull_meV_per_atom": 30, "magnetic_order": "none"}, "notes_on_the_results": {"notes": ["Aligned by the mean electrostatic potential, HSE06's valence-band top lies 0.66 eV below r²SCAN's, and its conduction-band bottom 0.13 eV above r²SCAN's, whose gap is 1.43 eV with the supercell's settings. Unless it is said below, a deep level stays put while those edges move, so its depth changes by that edge's shift.", "The level (+1/−1) takes more than one electron at once, but there the charge 0 lies 0.09 eV higher, so near that a negative U isn't shown.", "At a charge of +1, it has 1 Se at 1.55 Å and 1 Cu at 1.82 Å. At a charge of −1, it has 1 Cu at 1.60 Å and 2 Mg at 1.97 Å, and one Cu atom has moved 1.1 Å towards it.", "At a charge of −1 the defect can capture a hole from the valence-band top, which frees 1.25 eV. The atoms then move, by 6.4 amu^½ Å in mass-weighted distance, and give 0.37 eV to phonons, so the emission peaks at 0.88 eV. Of that relaxation, 0.08 eV is the correction for the cell's size, mostly for the ions' polarisation beyond it. The motion and its forces are only those within the cell. By the forces that set off that motion, the phonons' mean energy is 33 meV, and so the Huang–Rhys factor is 11. That makes the band 0.26 eV wide at half its height in the cold, and 0.35 eV at 300 K. The two states' parabolas cross 0.52 eV up, which is the classical barrier to capture without light. Any error in HSE06's gap passes into these energies. This capture is at the level (0/−1), 1.25 eV above the valence-band top and 0.97 eV below the conduction-band bottom. That isn't among the levels above, since the state at a charge of 0 misses being stable by 0.09 eV where it comes nearest. In that state, with one unpaired electron and 46% of the atoms' spin on one Cu, it has 1 Cu at 1.60 Å. Stiff modes rule the phonons' mean energy, and far softer ones the atoms' motion, so that Huang–Rhys factor can't be trusted. In our tests in GaN, this method's emission peaks were 0.15 to 0.9 eV too low.", "At a charge of −1 at least one starting structure didn't settle, or rearranged the whole cell, and is left out."]}, "run_times": {"this_property": ["Our DFT code, r²SCAN single point (8 atoms, 75 k-points): 12 s on 4 vCPUs (Intel Xeon Platinum 8488C).", "Our DFT code, HSE06 single point with band energies (8 atoms, 75 k-points, bands at 2 k-points): 62 s on 16 vCPUs (AMD EPYC).", "Our DFT code, r²SCAN single point with band energies (8 atoms, 5×5×5 k-mesh, bands at 4 k-points): 7 s on 4 vCPUs (Intel Xeon 6975P-C).", "Our DFT code, r²SCAN DFPT Γ-point phonons, permittivity and Born charges with their ground state (8 atoms, 147 k-points, further k-points of its own for the field's response): 2.2 min on 4 vCPUs (Intel Xeon 6975P-C).", "pydefect, finite-size charge corrections, 16 runs: 1 to 3 s each on 4 vCPUs, summing to 34 s.", "Its runs, timed or not, include those on the perfect crystal, and any on an element, but not those behind its hull of competing phases."]}}